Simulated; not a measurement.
{"formula": "Ba2AgAtO6", "space_group": "R-3", "property": "band gap", "method": {"name": "HSE06, without phonons or spin–orbit coupling, but for the values that name the coupling", "program": "dft", "known_error": "In our tests HSE06 closed several narrow gaps, of up to 0.3 eV, and an optical one of 0.75 eV. A zero can also be false where the real crystal has a lower symmetry."}, "notes": ["The calculation keeps the crystal's symmetry, so it could miss a gap that needs orbitals or charges to order, or atoms to pair.", "The remaining notes are on the crystal's structure and ground state.", "Nearly all the compounds of At from which the hull is built are copies of like elements' compounds, so a missing competing phase is likelier than usual.", "Spin–orbit coupling, left out unless a result names it, is strong in At. In our r²SCAN tests it raised four astatides' formation energies by 0.2 eV per At atom, lowered KAtF₄'s by as much, and narrowed the astatides' gaps by up to 0.9 eV.", "r²SCAN puts Cu's and Ag's filled d levels too high, so such a compound's gap is typically 0.8 to 1.5 eV too narrow, and can close."], "structure": {"cell": {"a": 6.083, "c": 14.71}, "sites": [["Ag", "3a", 0, 0, 0], ["Ba", "6c", 0, 0, 0.2499], ["At", "3b", 0, 0, 0.5], ["O", "18f", 0.0196, 0.4705, 0.2464]], "relaxed_in": "r²SCAN", "starting_structure": "a guess, made by putting other elements into another crystal's structure, with its cell estimated from like compounds, by learned potentials and a fit to DFT's volumes"}, "values": {"band_gap_eV": 0.0, "band_gap_with_spin_orbit_eV": 0.0}, "ground_state": {"method": "r²SCAN", "program": "dft", "energy_above_hull_meV_per_atom": 0, "band_gap_eV": 0.0, "band_gap_with_spin_orbit_eV": 0.0, "magnetic_order": "none"}, "notes_on_the_results": {"notes": ["The valence and conduction bands overlap, by at least 0.13 eV.", "When HSE06 is made self-consistent with spin–orbit coupling, any gap is still under 0.05 eV."]}, "run_times": {"this_property": ["HSE06 single point with band energies (10 atoms, 98 k-points, bands at 7 k-points): 59 s on 16 vCPUs (Intel Xeon).", "HSE06 single point (10 atoms, 98 k-points): 23 s on 16 vCPUs (Intel Xeon).", "HSE06+SOC single point with band energies (10 atoms, 98 k-points, bands at 3 k-points): 7.2 min on 16 vCPUs (Intel Xeon).", "Together these used 2.3 vCPU-hours."]}}